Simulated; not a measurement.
{"formula": "CdS", "space_group": "Pm-3n", "property": "relaxed structure and formation energy", "method": {"name": "r²SCAN+rVV10", "program": "dft"}, "notes": ["A learned potential took the relaxation's first steps, and DFT finished it. No distortion of lower symmetry was looked for, except any that an order of spins or orbitals brings, so the crystal may be unstable against one.", "The hull is built from a list of measured and predicted phases of these elements, in the same method. Most of those were relaxed by a learned potential and then loosely by DFT, which in a few left the potential's cell as it was.", "The formation energy is relative to hcp Cd and orthorhombic S₈.", "The gap in r²SCAN+rVV10 is typically 20 to 30% too narrow, by our tests."], "values": {"formation_energy_eV_per_atom": -0.648, "energy_above_hull_meV_per_atom": 138, "cohesive_energy_eV_per_atom": 2.85, "band_gap_eV": 1.69, "gap_is_direct": true, "least_direct_gap_eV": 1.69, "density_g_per_cm3": 3.86, "volume_Å3_per_atom": 31.11, "magnetic_order": "none", "dimensions_of_bonding": 3, "is_polar": false, "nearest_neighbours_Å": {"Cd–S": 2.55}, "neighbours": {"Cd": "4 S at 2.55 Å [CdS₄ tetrahedron, angles 90 to 120°]", "S": "4 Cd at 2.55 Å"}, "shortest_distances_of_other_pairs_Å": {"Cd–Cd": 3.6}, "lowest_mixture_of_other_formulas": [{"formula": "CdS2", "space_group": "Pa-3", "share_of_atoms": 0.5, "formation_energy_eV_per_atom": -0.504, "structure_is_from": "the Materials Project"}, {"formula": "Cd2S", "space_group": "P3m1", "share_of_atoms": 0.5, "formation_energy_eV_per_atom": -0.277, "structure_is_from": "the Materials Project"}], "energy_above_that_mixture_meV_per_atom": -257}, "measured": ["Measured on CdS (phase not stated): band gap 2.4 eV (bulk crystal).", "Measured on CdS (hexagonal, P63mc): band gap 2.42 eV.", "Measured on CdS (wurtzite, P63mc): band gap 2.42 eV (at Γ).", "Measured on CdS (P63mc): band gap 2.58 eV (at 1.3 K).", "Measured on CdS (P63mc): band gap 2.42 eV.", "Measured on CdS (P63mc): cohesive energy 2.85 eV per atom (Born-Haber cycle).", "Measured on CdS (P63mc): cohesive energy 131.6 kcal/mol, or 2.853 eV per atom.", "Measured on CdS (P63mc): cohesive energy 2.84 eV per atom (heats of formation).", "Measured on CdS (wurtzite, P63mc): density 4.83 g/cm³.", "Measured on CdS (greenockite, hexagonal, P63mc): density 4.82 g/cm³.", "Measured on CdS (hexagonal, P63mc): density 4.824 g/cm³ (single crystal, 298 K).", "Measured on CdS (P63mc): formation enthalpy -161.9 kJ/mol, or -0.839 eV/atom (single crystal, 298 K).", "Measured on CdS (hexagonal, P63mc): formation enthalpy -161.9 kJ/mol.", "Measured on CdS (F-43m): volume 24.81 Å³/atom (diffraction)."], "structure": {"cell": {"a": 7.201}, "sites": [["Cd", "6c", 0.25, 0, 0.5], ["S", "6d", 0.25, 0.5, 0]], "relaxed_in": "r²SCAN+rVV10", "before_relaxation": {"source": "a calculated one from the Alexandria database", "space_group": "Pm-3n", "cell": {"a": 7.283}, "sites": [["Cd", "6c", 0.25, 0, 0.5], ["S", "6d", 0.25, 0.5, 0]]}}, "notes_on_the_results": {"notes": ["Through its 4 S, Cd shares edges with 2 Cd, and corners with 8 Cd (Cd–S–Cd 120°).", "The crystal lies 138 meV per atom above another structure of this formula, a measured one (COD 1011054) in space group P6_3mc. That structure has a formation energy of −0.786 eV per atom and 25.0 Å³ per atom, and is listed with 4 atoms in its primitive cell. On its own mesh of k-points, that structure's gap is 1.6 eV in r²SCAN+rVV10.", "No moments survive from a start with parallel spins.", "The band gap is direct, at Γ."], "on_the_method": {"known_error": "On compounds with a large volume per atom in our tests, it missed measured formation enthalpies by 0.06 eV per atom and volumes by 1.7% on average. Its competing phases and elements may have used any of our builds. Put on one zero, their energies agreed within 0.13 meV per atom in nine of ten, but about one magnetic run in fifty ended in another state."}}, "run_times": {"relaxation_and_ground_state": ["The learned potential PET-MAD, first guess at the structure, which DFT may not use (12 atoms): 12 s on 4 vCPUs (AMD EPYC).", "r²SCAN+rVV10 single point, 2 runs (12 atoms): 8 s (5×5×5 k-mesh) and 12 s (32 k-points, spin-polarised) on 4 vCPUs (Intel Xeon).", "r²SCAN+rVV10 relaxation (12 atoms, 32 k-points, 4 steps): 12 s on 4 vCPUs (Intel Xeon).", "r²SCAN+rVV10 single point with band energies, 3 runs (12 atoms, 32 k-points): from 7 s (bands at 2 k-points) to 32 s (bands at 14 k-points) on 4 vCPUs (Intel Xeon), summing to 71 s.", "Together these used 7.7 vCPU-minutes."]}}